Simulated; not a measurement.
{"material": "amorphous Nb₀.₇Ta₀.₃O₂.₅ on monolayer WS₂", "family": "amorphous insulators on monolayer channels", "design": {"channel": "WS2", "host": "Nb", "guest": "Ta", "share": 0.3, "nitrogen": 0}, "what": "one periodic stack of amorphous Nb₀.₇Ta₀.₃O₂.₅ and monolayer WS₂, with two interfaces", "formula": "Nb21Ta9W12H8O79S24", "method": "A stack is periodic, with one perfect trigonal prismatic sheet of 12 formula units between the two faces of a film of the insulator. The film was melted and quenched alone by the learned potential PET-MAD, with every mass set to 25 u, and four hydrogens on each face, which extra anions balance (two H₂O in an oxide). Restraints kept it within 21 Å, the anions apart, and each hydrogen on an anion near its face. That potential, with D3's dispersion, laid the sheet on the film and set the stack's height. Then r²SCAN+rVV10 relaxed its atoms for up to about eight steps at Γ, and r²SCAN at one other k-point lined up the sheet and the film's middle by the potentials at their atoms. The insulator's edges are medians over 6 cells of the glass alone, which PET-MAD quenched and r²SCAN relaxed. They are from PBE0 with 1/ε∞ of exact exchange, in one snapshot of PET-MAD's zero-point and 300 K vibrations. The sheet is cut from the 2H crystal, as r²SCAN+rVV10 relaxes that. Its edges are the free sheet's in HSE06, each moved as spin–orbit coupling moves r²SCAN's. The code is our DFT code, but for the crystal, the spin–orbit shifts and the glass's ε∞, which are VASP's.", "check_against_measurements": {"summary": "This method failed its check, against 20 barriers for holes by photoemission on MoS₂ and WS₂ of one or more layers. A change of insulator was 1.31 eV off (root mean square), where 0.5 was allowed and predicting no change gives 1.28. The values were 1.0 eV off, and the worst, one each of TiO₂ and ZnO, 2.5 eV. Three changes of channel on silica were 0.95 eV off, against 0.57. Six conduction edges by internal photoemission were from 0.4 eV too low to 1.4 eV too high. These figures are from before hydrogen was tethered to the anions in the melt. The channel's gap, which the barrier for electrons subtracts, is unchecked, as are the density, the permittivity and the bonds.", "properties": {}}, "caveats": ["The barriers rest on the dipoles of the film's faces, which the potential and the assumed amount of hydrogen set, and the standard errors leave that out. The potential feels no long-range field, and nothing keeps a film unpolarised. So a stack's barriers are for the film's middle, between faces whose own can differ by 2 eV. An insulator that is grown on a sheet may meet it quite differently, and its screening of the sheet's gap isn't included.", "A stack has a gap if r²SCAN gives it over 0.3 eV at its one k-point. The others are averaged in, and the mean is unsound if they are the majority.", "By our own rule, a cell is partly crystallised if its cations' strongest Bragg peak is over half a perfect crystal's. Glassy ones have 0.15 to 0.4 of it, and some lie between.", "The hybrid's gaps of these glasses can miss those of real films by about 2 eV either way. Silica's is 9.9 eV against a measured 8.9 (Afanas'ev and Stesmans, 2000).", "The quick quench leaves defects in some films, such as molecules of water, or silicon with under four anions."], "this_stack": {"electron_barrier_ev": 0.669, "hole_barrier_ev": 2.49, "r2scan_gap_at_one_k_point_ev": 2.242}, "mean_of_all_stacks": {"electron_barrier_ev": 0.046, "hole_barrier_ev": 3.114, "percent_with_a_gap": 100.0}, "partly_crystallised": false, "strongest_bragg_peak_of_the_cations": 0.255, "closest_pair_across_without_hydrogen": {"atoms": "S–O", "angstrom": 3.06}, "hydrogens_on_no_anion": 0, "oxygens_with_two_or_more_hydrogens": 2, "quench_ps": 14.7, "structure_from_learned_potential": {"lattice_angstrom": [[10.97, 0.0, 0.0], [-5.485, 9.5, 0.0], [0.0, 0.0, 24.128]], "sites_fractional": [["W", 0.1953, 0.7002, 0.0617], ["S", 0.8619, 0.365, 0.9961], ["S", 0.8619, 0.3673, 0.1256], ["W", 0.3616, 0.0325, 0.0614], ["S", 0.0297, 0.6993, 0.9958], ["S", 0.0268, 0.6987, 0.1255], ["W", 0.1952, 0.1993, 0.0608], ["S", 0.8621, 0.8674, 0.9959], ["S", 0.8612, 0.8653, 0.1255], ["W", 0.3621, 0.5328, 0.0613], ["S", 0.0287, 0.1999, 0.9963], ["S", 0.0293, 0.2, 0.1258], ["W", 0.5288, 0.8667, 0.0616], ["S", 0.1951, 0.5334, 0.9977], ["S", 0.1947, 0.5329, 0.1261], ["W", 0.5272, 0.3651, 0.0601], ["S", 0.1956, 0.0328, 0.9961], ["S", 0.1944, 0.0327, 0.1256], ["W", 0.695, 0.7009, 0.0601], ["S", 0.3611, 0.3663, 0.9959], ["S", 0.3622, 0.3656, 0.1254], ["W", 0.8622, 0.0328, 0.0614], ["S", 0.5272, 0.7004, 0.9961], ["S", 0.529, 0.6998, 0.1257], ["W", 0.6957, 0.1995, 0.0614], ["S", 0.3623, 0.8665, 0.9973], ["S", 0.362, 0.8665, 0.1265], ["W", 0.8623, 0.5326, 0.0601], ["S", 0.5288, 0.1981, 0.9962], ["S", 0.5287, 0.2006, 0.1256], ["W", 0.028, 0.8658, 0.0606], ["S", 0.6948, 0.5324, 0.9955], ["S", 0.6945, 0.5334, 0.1232], ["W", 0.0281, 0.3658, 0.0613], ["S", 0.6964, 0.0333, 0.9975], ["S", 0.6955, 0.0333, 0.1265], ["O", 0.3042, 0.7119, 0.886], ["O", 0.3184, 0.9995, 0.48], ["O", 0.5464, 0.5148, 0.4568], ["O", 0.5034, 0.1632, 0.5974], ["O", 0.504, 0.7401, 0.3338], ["Nb", 0.7419, 0.7611, 0.5994], ["Ta", 0.0253, 0.807, 0.5346], ["O", 0.4635, 0.7587, 0.7117], ["O", 0.1391, 0.7928, 0.8294], ["O", 0.5034, 0.3968, 0.5669], ["O", 0.837, 0.7263, 0.4201], ["O", 0.9538, 0.8959, 0.5943], ["Nb", 0.9939, 0.6994, 0.3943], ["O", 0.3046, 0.7775, 0.5402], ["O", 0.8489, 0.3103, 0.4906], ["O", 0.1095, 0.9029, 0.3824], ["Nb", 0.3534, 0.3687, 0.5341], ["Ta", 0.3255, 0.6963, 0.363], ["Nb", 0.1425, 0.078, 0.6271], ["O", 0.1131, 0.1535, 0.3976], ["O", 0.6476, 0.6652, 0.7406], ["O", 0.5582, 0.6277, 0.6324], ["O", 0.2096, 0.2285, 0.8638], ["O", 0.3333, 0.8132, 0.2883], ["O", 0.4781, 0.1302, 0.7122], ["O", 0.5508, 0.3765, 0.6839], ["O", 0.3846, 0.4243, 0.7468], ["O", 0.2012, 0.3979, 0.4714], ["O", 0.9804, 0.3037, 0.392], ["Nb", 0.7217, 0.0241, 0.8139], ["O", 0.7745, 0.3026, 0.3281], ["O", 0.9402, 0.4999, 0.8285], ["Nb", 0.1704, 0.3488, 0.3982], ["O", 0.3202, 0.6554, 0.4404], ["O", 0.7843, 0.3681, 0.606], ["Nb", 0.1366, 0.6176, 0.8369], ["O", 0.1463, 0.6883, 0.3657], ["Nb", 0.4829, 0.3465, 0.4069], ["O", 0.9659, 0.3104, 0.6629], ["O", 0.3755, 0.5582, 0.5472], ["Nb", 0.9003, 0.3238, 0.5645], ["O", 0.0407, 0.5767, 0.6902], ["O", 0.0955, 0.9001, 0.6864], ["O", 0.0841, 0.4785, 0.5548], ["O", 0.5655, 0.9567, 0.8863], ["O", 0.6561, 0.7775, 0.5356], ["O", 0.6162, 0.2701, 0.4326], ["Ta", 0.7866, 0.7312, 0.7951], ["O", 0.2126, 0.9717, 0.5767], ["O", 0.7637, 0.3658, 0.7292], ["Ta", 0.8361, 0.0947, 0.6661], ["O", 0.2517, 0.0946, 0.7791], ["O", 0.7112, 0.8465, 0.8275], ["O", 0.9722, 0.9111, 0.8073], ["O", 0.7991, 0.6417, 0.6437], ["O", 0.0153, 0.1002, 0.6701], ["Nb", 0.771, 0.4674, 0.3123], ["O", 0.6913, 0.0924, 0.4053], ["O", 0.4139, 0.9077, 0.6305], ["O", 0.8606, 0.1454, 0.5828], ["O", 0.821, 0.0686, 0.7472], ["Nb", 0.4904, 0.0575, 0.4368], ["O", 0.864, 0.4923, 0.4005], ["O", 0.7199, 0.4367, 0.2376], ["O", 0.3424, 0.2545, 0.4707], ["Nb", 0.9796, 0.7016, 0.6666], ["Nb", 0.0726, 0.2744, 0.8425], ["Ta", 0.7435, 0.3815, 0.8031], ["O", 0.5406, 0.3145, 0.8], ["O", 0.2279, 0.5008, 0.3458], ["Nb", 0.4471, 0.9337, 0.7091], ["Ta", 0.8106, 0.2958, 0.4108], ["Ta", 0.6916, 0.7042, 0.4665], ["O", 0.0486, 0.7052, 0.5941], ["O", 0.3826, 0.1365, 0.3899], ["Ta", 0.3943, 0.9817, 0.562], ["O", 0.0617, 0.9701, 0.4892], ["O", 0.6533, 0.8234, 0.4273], ["O", 0.6149, 0.4498, 0.3489], ["O", 0.744, 0.9021, 0.6451], ["O", 0.0741, 0.3143, 0.7673], ["O", 0.4307, 0.9005, 0.3934], ["O", 0.0524, 0.7116, 0.4735], ["O", 0.8978, 0.1312, 0.8625], ["Nb", 0.6238, 0.2668, 0.6568], ["O", 0.2866, 0.1777, 0.6733], ["Nb", 0.6601, 0.9245, 0.3556], ["O", 0.6698, 0.1109, 0.6695], ["Nb", 0.1183, 0.901, 0.7711], ["O", 0.1965, 0.2296, 0.575], ["O", 0.2746, 0.8619, 0.7373], ["Ta", 0.4732, 0.5991, 0.7002], ["O", 0.5455, 0.031, 0.509], ["Nb", 0.1058, 0.4503, 0.7072], ["Nb", 0.254, 0.6027, 0.5142], ["Nb", 0.1892, 0.0513, 0.4308], ["O", 0.5908, 0.0012, 0.2945], ["O", 0.7429, 0.5692, 0.8323], ["O", 0.2028, 0.588, 0.7736], ["O", 0.3498, 0.3638, 0.3689], ["O", 0.7241, 0.2161, 0.8309], ["O", 0.8236, 0.6955, 0.529], ["O", 0.9131, 0.6529, 0.3165], ["Nb", 0.4099, 0.267, 0.7419], ["O", 0.9243, 0.7108, 0.7476], ["O", 0.1199, 0.4402, 0.8774], ["O", 0.2689, 0.502, 0.6708], ["O", 0.8179, 0.9561, 0.3297], ["O", 0.5549, 0.9734, 0.7775], ["H", 0.2676, 0.8471, 0.2911], ["H", 0.4338, 0.8981, 0.2852], ["H", 0.7149, 0.4821, 0.2039], ["H", 0.6419, 0.1008, 0.2869], ["H", 0.2299, 0.1657, 0.8418], ["H", 0.3224, 0.6485, 0.9074], ["H", 0.4747, 0.8683, 0.8818], ["H", 0.5417, 0.0295, 0.8917]]}, "structure_after_r2scan": {"lattice_angstrom": [[10.97, 0.0, 0.0], [-5.485, 9.5, 0.0], [0.0, 0.0, 24.128]], "sites_fractional": [["W", 0.2243, 0.7345, 0.0603], ["S", 0.8913, 0.4004, 0.9944], ["S", 0.8909, 0.4011, 0.1248], ["W", 0.3908, 0.0676, 0.0597], ["S", 0.0586, 0.7339, 0.9943], ["S", 0.0568, 0.7342, 0.1247], ["W", 0.2245, 0.2344, 0.0595], ["S", 0.8913, 0.9017, 0.9939], ["S", 0.891, 0.9006, 0.1244], ["W", 0.3916, 0.5676, 0.0602], ["S", 0.0577, 0.2345, 0.9946], ["S", 0.058, 0.2339, 0.1248], ["W", 0.5578, 0.9013, 0.0599], ["S", 0.2244, 0.5674, 0.9962], ["S", 0.2244, 0.5672, 0.1253], ["W", 0.557, 0.4002, 0.059], ["S", 0.2245, 0.0677, 0.9943], ["S", 0.2236, 0.0671, 0.1245], ["W", 0.7244, 0.7355, 0.0589], ["S", 0.3906, 0.4013, 0.9943], ["S", 0.3914, 0.4003, 0.1247], ["W", 0.8915, 0.0676, 0.0597], ["S", 0.5567, 0.7347, 0.9944], ["S", 0.5586, 0.7349, 0.1248], ["W", 0.7245, 0.2345, 0.0598], ["S", 0.3903, 0.9006, 0.9953], ["S", 0.3913, 0.9016, 0.1252], ["W", 0.8916, 0.5674, 0.0592], ["S", 0.5577, 0.2334, 0.9942], ["S", 0.5573, 0.2343, 0.1245], ["W", 0.0573, 0.9006, 0.0592], ["S", 0.7245, 0.5677, 0.9941], ["S", 0.7242, 0.5685, 0.1231], ["W", 0.0573, 0.4003, 0.06], ["S", 0.7252, 0.0683, 0.9952], ["S", 0.7248, 0.0681, 0.1249], ["O", 0.3129, 0.7157, 0.8797], ["O", 0.306, 0.9839, 0.4824], ["O", 0.5275, 0.498, 0.4567], ["O", 0.483, 0.148, 0.5992], ["O", 0.4934, 0.7278, 0.3355], ["Nb", 0.7266, 0.7439, 0.602], ["Ta", 0.0117, 0.7796, 0.5342], ["O", 0.4564, 0.7487, 0.7153], ["O", 0.1277, 0.7844, 0.8312], ["O", 0.5092, 0.3933, 0.565], ["O", 0.8237, 0.7081, 0.4226], ["O", 0.9457, 0.8584, 0.6048], ["Nb", 0.981, 0.6897, 0.3914], ["O", 0.294, 0.7616, 0.5421], ["O", 0.8391, 0.3024, 0.4893], ["O", 0.0982, 0.8916, 0.3863], ["Nb", 0.3554, 0.3614, 0.5341], ["Ta", 0.3136, 0.6839, 0.3637], ["Nb", 0.1401, 0.0635, 0.6282], ["O", 0.0953, 0.1355, 0.4049], ["O", 0.6381, 0.6533, 0.7412], ["O", 0.5438, 0.6148, 0.6338], ["O", 0.2116, 0.2364, 0.8615], ["O", 0.3259, 0.8012, 0.2881], ["O", 0.4674, 0.1212, 0.7135], ["O", 0.5367, 0.3647, 0.6841], ["O", 0.3733, 0.4144, 0.7495], ["O", 0.1918, 0.3864, 0.47], ["O", 0.9658, 0.2871, 0.3886], ["Nb", 0.7207, 0.0163, 0.8146], ["O", 0.7541, 0.2861, 0.3276], ["O", 0.939, 0.4929, 0.823], ["Nb", 0.1551, 0.3319, 0.3979], ["O", 0.3062, 0.6451, 0.4412], ["O", 0.7676, 0.3549, 0.6047], ["Nb", 0.1352, 0.614, 0.8356], ["O", 0.134, 0.6764, 0.3642], ["Nb", 0.4673, 0.3284, 0.406], ["O", 0.951, 0.3012, 0.6635], ["O", 0.3681, 0.5457, 0.5465], ["Nb", 0.8866, 0.3129, 0.5643], ["O", 0.0343, 0.5794, 0.6895], ["O", 0.0958, 0.898, 0.6888], ["O", 0.0758, 0.4599, 0.5559], ["O", 0.5691, 0.952, 0.8858], ["O", 0.6455, 0.7638, 0.5371], ["O", 0.6037, 0.2569, 0.4305], ["Ta", 0.78, 0.7211, 0.795], ["O", 0.1979, 0.9471, 0.5781], ["O", 0.7528, 0.3542, 0.7282], ["Ta", 0.8268, 0.0873, 0.6666], ["O", 0.245, 0.0862, 0.782], ["O", 0.7042, 0.8383, 0.827], ["O", 0.9642, 0.9017, 0.8088], ["O", 0.7799, 0.619, 0.6457], ["O", 0.0042, 0.0913, 0.6607], ["Nb", 0.7568, 0.4537, 0.3126], ["O", 0.6791, 0.0789, 0.4078], ["O", 0.4045, 0.894, 0.6322], ["O", 0.8443, 0.1352, 0.5818], ["O", 0.8186, 0.0579, 0.746], ["Nb", 0.4788, 0.0446, 0.4377], ["O", 0.8545, 0.4793, 0.3983], ["O", 0.7112, 0.4312, 0.2372], ["O", 0.334, 0.2386, 0.4717], ["Nb", 0.967, 0.7027, 0.6628], ["Nb", 0.0706, 0.2779, 0.8422], ["Ta", 0.7402, 0.3737, 0.8023], ["O", 0.5359, 0.3079, 0.8009], ["O", 0.2217, 0.4886, 0.3476], ["Nb", 0.4423, 0.9255, 0.7106], ["Ta", 0.7997, 0.2839, 0.4103], ["Ta", 0.6766, 0.687, 0.468], ["O", 0.0296, 0.6733, 0.5923], ["O", 0.3672, 0.1182, 0.3919], ["Ta", 0.383, 0.9657, 0.5635], ["O", 0.0462, 0.9518, 0.495], ["O", 0.6419, 0.8081, 0.4289], ["O", 0.6006, 0.4374, 0.3485], ["O", 0.7363, 0.8925, 0.6444], ["O", 0.0626, 0.313, 0.7671], ["O", 0.4186, 0.8874, 0.3944], ["O", 0.0406, 0.6907, 0.4731], ["O", 0.8985, 0.1275, 0.8604], ["Nb", 0.6103, 0.2561, 0.6571], ["O", 0.2736, 0.1689, 0.6772], ["Nb", 0.6489, 0.9123, 0.3576], ["O", 0.6563, 0.0977, 0.6693], ["Nb", 0.1107, 0.8928, 0.7726], ["O", 0.205, 0.215, 0.5741], ["O", 0.2721, 0.8576, 0.7409], ["Ta", 0.46, 0.5867, 0.7025], ["O", 0.5353, 0.021, 0.5103], ["Nb", 0.0927, 0.449, 0.7063], ["Nb", 0.2423, 0.5872, 0.5149], ["Nb", 0.1755, 0.0373, 0.4373], ["O", 0.5822, 0.9909, 0.297], ["O", 0.7414, 0.5621, 0.8329], ["O", 0.1996, 0.586, 0.7716], ["O", 0.3284, 0.3347, 0.3675], ["O", 0.7232, 0.2108, 0.8312], ["O", 0.81, 0.6797, 0.5307], ["O", 0.8984, 0.644, 0.3168], ["Nb", 0.401, 0.2572, 0.7452], ["O", 0.9156, 0.7065, 0.7454], ["O", 0.1167, 0.4426, 0.8784], ["O", 0.2571, 0.4952, 0.6715], ["O", 0.8086, 0.9465, 0.3329], ["O", 0.5564, 0.9724, 0.7769], ["H", 0.2595, 0.8346, 0.2884], ["H", 0.4257, 0.8864, 0.2852], ["H", 0.7169, 0.4923, 0.207], ["H", 0.639, 0.0881, 0.2858], ["H", 0.2207, 0.1617, 0.8432], ["H", 0.3302, 0.6565, 0.9043], ["H", 0.4756, 0.8657, 0.8795], ["H", 0.5493, 0.0272, 0.893]]}, "definitions": "The barrier for holes is the channel's valence edge less the insulator's, and that for electrons is the insulator's conduction edge less the channel's. By our own rule, the glass's valence edge passes over one filled level for every 20 anions, which in oxides usually puts it 0.2 to 0.7 eV under the highest, and with nitrogen can put it further. Its conduction edge passes over up to as many empty levels that are spread over fewer than ten atoms.", "run_times": ["r²SCAN and HSE06 on the channel in our DFT code, 2 runs (3 to 12 atoms): 22 to 28 s each on 16 vCPUs (AMD EPYC, Intel Xeon).", "melt, quench and vibrations of the glass with PET-MAD, 6 runs (105 atoms): 2,056 to 2,418 s each on 4 vCPUs (AMD EPYC).", "r²SCAN relaxation of the glass in our DFT code, 6 runs (105 atoms): 276 to 615 s each on 16 vCPUs (AMD EPYC, Intel Xeon).", "levels of the glass in our DFT code, once with HSE06 and twice with dielectric-dependent PBE0, 6 runs (105 atoms): 325 to 649 s each on 16 vCPUs (AMD EPYC, Intel Xeon).", "melt and quench of the film with PET-MAD, 16 runs (117 atoms): 843 to 2,628 s each on 4 vCPUs (AMD EPYC, Intel Xeon).", "relaxation of the sheet on the film with PET-MAD and D3, 16 runs (153 atoms): 377 to 620 s each on 4 vCPUs (AMD EPYC).", "r²SCAN+rVV10 relaxation of the stack in our DFT code, 16 runs (153 atoms): 57 to 118 s each on 16 vCPUs (AMD EPYC)."]}